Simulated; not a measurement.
{"material": "amorphous Y₅₄Si₂₇Ti₁₂Hf₇ oxide", "nominal_atomic_percent": {"Hf": 2.56, "O": 63.37, "Si": 9.89, "Ti": 4.4, "Y": 19.78}, "how_its_cells_were_made": "The learned potential PET-MAD-S 1.6 cooled 6 melts of about 101 atoms (starting temperature 3700 to 4400 K) at 81 to 96 K/ps, with its pressure corrected to DFT's, to 45% of their starting temperature, and then to 300 K in a few ps. VASP, in r²SCAN+rVV10 without spin, then relaxed each glass's atoms and volume at 0 K. Springs kept the hot anions from pairing. So fast a quench leaves more disorder than a real glass has, and the composition may really crystallise or unmix.", "cells": 6, "density": {"method": "The volume that VASP's r²SCAN+rVV10 gave after the learned potential's quench.", "known_error": "It was 4% from the measured density (root mean square) in 45 oxide glasses and dense films.", "g_per_cm3": 4.72}, "thermal_conductivity": {"method": "Calculated by the harmonic theory of Allen and Feldman, in r²SCAN+rVV10 without spin, by our plane-wave PAW DFT code. That relaxed each cell's atoms again at its volume, to 0.003 eV/Å, and found its force constants by perturbation theory, at 500 eV and Γ. They were interpolated to 4×4×4 wavevectors, with the long-ranged forces of the Born charges. A mode's diffusivity sums its couplings to the others by the heat flux, and we gave that sum's delta function a Gaussian's standard deviation of 1.1 meV, which is four spacings of the lower half of the modes. The modes have Bose–Einstein statistics, and the structure is frozen at every temperature. Anharmonicity, the long free paths of sound waves, any electrons' heat and a film's interfaces are left out.", "known_error": "It usually reads low, and it failed its check on films. For about 55 bulk oxide glasses at room temperature, it gave a median 0.8 of the measured value, and 0.65 to 1.1 for eight in ten. About a quarter of those were measured as diffusivities, which we multiplied by our own heat capacities. For 19 oxide and nitride films the median was 0.8 too, but that range was 0.5 to 1.6, and it predicted the changes between one laboratory's films no better than assuming none. In–Zn and In–Ga–Zn oxides read 0.45 to 0.75, and no oxide of Hf or Zr could be checked. Other temperatures are nearly unchecked, and the cold values can be much lower still, as Si₃N₄'s was at 100 K.", "numerical_tests": "In tests on three to fourteen oxide cells each, other k-points, a higher cutoff or HSE06 moved the value at 300 K by under 2%. Twice the atoms moved Al₂O₃'s by 2%, and SiO₂'s by −1 ± 8%. VASP's force constants, with our own sum, agreed within 3% in two cells.", "at_300_k_w_per_m_k": 0.8, "its_standard_error_over_the_cells": 0.02, "by_cell_at_300_k_w_per_m_k": {"1": 0.692, "2": 0.832, "3": 0.842, "4": 0.778, "5": 0.799, "6": 0.86}, "thermal_diffusivity_at_300_k_mm2_per_s": 0.348, "by_temperature_w_per_m_k": {"100 K": 0.422, "150 K": 0.574, "200 K": 0.678, "250 K": 0.75, "300 K": 0.8, "400 K": 0.864, "500 K": 0.9, "600 K": 0.922}}, "minimum_thermal_conductivity": {"method": "Cahill and Pohl's formula, for comparison, with the speeds of sound from Voigt's averages of VASP's r²SCAN+rVV10 elastic constants. For those a learned potential proposed how the ions follow a strain.", "known_error": "For about 75 oxides and nitrides, the value at 300 K was a median 1.0 times the measured one, and 0.7 to 1.6 for eight in ten. Such cells' Young's moduli average about a fifth under the measured ones, so the speeds are probably a tenth low.", "longitudinal_and_transverse_speeds_km_per_s": [5.7, 3.01], "at_300_k_w_per_m_k": 1.0, "at_high_temperature_w_per_m_k": 1.2}, "thermodynamics": {"method": "Our harmonic sums over the same r²SCAN+rVV10 modes of our DFT code, at constant volume.", "known_error": "They weren't checked against measurements. They leave out anharmonicity, expansion, the glass transition and the configurational entropy.", "heat_capacity_j_per_g_k": {"100 K": 0.197, "150 K": 0.301, "200 K": 0.381, "250 K": 0.441, "300 K": 0.487, "400 K": 0.548, "500 K": 0.585, "600 K": 0.608}, "vibrational_entropy_at_300_k_j_per_k_and_mole_of_atoms": 18.5, "zero_point_energy_mev_per_atom": 75.5}, "vibrations": {"method": "Our sums over the same harmonic r²SCAN+rVV10 modes and Allen–Feldman diffusivities of our DFT code, with the cells pooled. A participation ratio is 1 where all atoms share a mode's energy equally.", "known_error": "They weren't checked against measurements. In four cells of various glasses, VASP's wavenumbers agreed within about 5 cm⁻¹ (root mean square). So small a cell describes the lowest band poorly, and overstates a localised mode's participation ratio.", "columns": ["per cent of the modes", "their mean diffusivity in mm²/s", "per cent of the conductivity at 300 K", "their mean participation ratio at Γ", "per cent of the infrared intensity at Γ, by the Born charges of every cell"], "by_wavenumber_per_cm": {"0 to 100": [6.9, 0.71, 19.3, 0.26, 0.9], "100 to 200": [18.4, 0.445, 31.1, 0.33, 6.0], "200 to 300": [17.3, 0.319, 19.6, 0.44, 13.6], "300 to 400": [14.5, 0.247, 11.4, 0.36, 14.6], "400 to 500": [12.4, 0.252, 8.5, 0.32, 16.8], "500 to 600": [10.5, 0.261, 6.4, 0.33, 11.3], "600 to 700": [4.6, 0.219, 1.9, 0.17, 6.7], "700 to 800": [2.9, 0.124, 0.5, 0.08, 5.4], "800 to 900": [4.7, 0.074, 0.4, 0.08, 8.2], "900 to 1000": [5.2, 0.136, 0.6, 0.11, 10.7], "1000 to 1100": [2.3, 0.138, 0.2, 0.06, 5.2], "1100 to 1200": [0.2, 0.106, 0.0, 0.03, 0.7]}}, "dielectric_response": {"method": "Perturbation theory in r²SCAN+rVV10 by our DFT code, on a shifted 2×2×2 mesh, with the ions' part from the harmonic modes at Γ. One soft mode can dominate that part in a cell, so these are medians over every cell.", "known_error": "These weren't themselves checked against measurements. In 356 oxide cells both constants were a median 2% above those of a method in VASP, whose static constant erred by about 25% against measured oxides. That one was 1.6 to 1.8 times too high for five of nine films with much La or Zr, and only 0.4 to 0.6 of the four highest measured constants, those of Nb₂O₅, SrTa₂O₆, LaLuO₃ and a bismuth borate.", "electronic_dielectric_constant": 3.66, "static_dielectric_constant": 15.1, "mean_born_charges_e": {"Hf": 4.77, "O": -2.18, "Si": 3.25, "Ti": 4.22, "Y": 3.8}}, "run_times": ["r²SCAN+rVV10 relaxation, perturbation theory with a field and Allen–Feldman sums in our DFT code, 6 runs (101 atoms): 491 to 624 s each on 16 vCPUs (AMD EPYC)."]}